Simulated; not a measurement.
{"case": "B in place of Ge at the interface of Y₃Ge₅(0001) on Ge(111)", "method": "The results below are calculated by density functional theory, and not measured. Each follows the name of its functional. The learned potential PET-MAD relaxed 236 starting structures. From its lowest, undistorted sites and displacements of the best, r²SCAN in our DFT code (PAW, 500 eV, Gaussian smearing of 0.1 eV) relaxed 25 to 0.02 eV/Å on a shifted 3×2 k-mesh, and gave the listed sites' values on 6×4. The slab has a dipole correction. Its two ends are held, at the distance that PET-MAD's relaxation or else the clean cell gave, unless r²SCAN's stress across it was over 0.3 GPa and so reset that. HSE06, also in our DFT code, ran on the whole cell at r²SCAN's structures. Its value is its difference from r²SCAN on 2×1, added to r²SCAN's. Taking that on 2×1 with another shift instead moves the energies and shifts that are given by up to 0.06 eV. For 2 of HSE06's sites our DFT code warned that a state with a gap or unpaired electrons might lie lower, which wasn't pursued. Band edges are the bulk crystal's in the same functional, placed in the cell by the potential at its atoms. A site has spin only where a moment is given. Nothing has spin–orbit coupling.", "check_against_measurements": "This method failed its check against measurements: r²SCAN missed 14 segregation and partition energies at silicides and germanides by 0.46 eV (root mean square), against 0.28 eV for guessing zero, though nearly all of those rest on one study each and about half weren't at equilibrium. Its shifts at the lowest site missed 22 measured changes in the effective barrier, mostly at unknown densities of dopant, by 0.26 eV, against 0.29 eV for guessing no change, and had the right sign for only 11 of the 15 that were 0.1 eV or more. No measurement tested the segregation energy from the semiconductor's interior, which site is lowest, the barriers themselves, or any value in HSE06 or at the lower density.", "numerical_checks": "In 24 cases at contacts, r²SCAN single points in VASP came within 0.08 eV of our DFT code's for one segregation energy each and any shift, and a finer k-mesh moved those by up to 0.04 eV. A longer search found no lower site for that energy but for a form of Se in Si that only a dense sheet can take. A slab thinner by a fifth moved four dopants' energies at one contact by up to 0.07 eV from the semiconductor's interior and 0.13 eV from the metal's.", "limits": "This is one ordered interface at 0 K, with one dopant atom in each cell. It has no steps, dislocations, vacancies, clusters or second phases, which can dominate a real sample, and nothing tests whether so much of the dopant would dissolve.", "interface": "Calculated figures here are r²SCAN's, unless another method is named. Y₃Ge₅ (AlB₂ type with ordered vacancies, space group P-62m, with a = 6.90 and c = 4.17 Å before straining) is laid with its (0001) face on Ge(111), and its [−1 0 1 0] direction along the semiconductor's [1 0 −1]. The semiconductor has r²SCAN's own lattice, and the contact is strained to fit it, by +0.8% both along that direction and across it. This orientation was picked because it fits a small cell, and needn't be the one in which a real film grows. The Ge ends in a plane of 6 Ge. The next plane has 6 Y, and the one over it 10 Ge. The bonds from the semiconductor to the contact, up to 1.2 times the sum of the covalent radii, are 24 Ge–Y of 3.06 to 3.13 Å. The slab has 30 Å of the semiconductor under 14 Å of the contact. The contact's far face is held on the strained crystal's sites, and is bare. Hydrogen closes every bond of the semiconductor's far face. In r²SCAN the Fermi level lies in or close to the conduction band, so carriers bend the bands, by 0.07 eV between a depth of 8 Å and where the barrier is read. The learned potential PET-MAD searched over where each crystal ends and how the two lie, with single atoms of Y and Ge added or removed, and r²SCAN relaxed 10 of its lowest structures. The lowest of those was taken. Short anneals with that potential then found no lower arrangement of the same atoms. The search may have missed a lower structure, and kept only abrupt ones, so any mixing or further reaction of the two crystals is left out. The structure wasn't compared with a measured one.", "definitions": "The segregation energy is that of the cell with B on the lowest site found at the interface, less that with it on the lowest found in one side's interior, both in place of Ge. It is negative where the dopant prefers the interface, which reaches from about 4.7 Å under the boundary to 4.1 Å over it. The boundary is the height at which Ge, below, meets Y₃Ge₅. The energies in sites count from that lowest site at the interface. Every cell is neutral and has one dopant, so in an interior too the dopants form a sheet. Its carriers can pass to the other side, 1 to 2 nm away, so that reference isn't a bulk crystal's at a set Fermi level. The shift is the doped cell's barrier for electrons less the clean cell's, from the electrostatic potential at the deep atoms of each side, so that it includes any band bending in the first 1 to 2 nm. The barrier for holes changes by as much the other way. A barrier lies between the Fermi level and a band edge of bulk Ge, and is negative where the Fermi level is in that band. B was also tried in place of Y or as an interstitial, with DFT only where the potential put that near the lowest. Sites that replace different atoms are compared at the chemical potentials that the crystals Ge and Y₃Ge₅ set.", "warnings": ["HSE06 had a coarse k-mesh here, on which other contacts' shifts were up to about 0.1 eV off.", "There is no value at a lower density, so how far the results are from a lone dopant's is untested.", "Some of these results are doubtful; see the notes after them."], "dopant_density_in_1e14_per_cm2": 1.2, "segregation_energy_eV": {"from the interior of Ge": {"r2SCAN": -0.37, "HSE06": -0.46}}, "electron_barrier_shift_eV": {"r2SCAN": 0.37, "HSE06": 0.42}, "lowest_site_at_the_interface": {"relaxed_in": "r2SCAN", "place": "the third atomic layer of Ge", "sort": "in place of Ge", "height_over_the_boundary_A": -4.4, "neighbours": "4 Ge at 2.14 to 2.15 Å", "replaces_atom": 104}, "barriers_eV": {"r2SCAN": {"clean": {"for electrons": -0.07, "for holes": 0.43}, "doped": {"for electrons": 0.3, "for holes": 0.06}}, "HSE06": {"clean": {"for electrons": 0.11, "for holes": 0.64}, "doped": {"for electrons": 0.53, "for holes": 0.22}}}, "sites": [{"relaxed_in": "r2SCAN", "place": "the interior of Ge", "sort": "in place of Ge", "height_over_the_boundary_A": -15.1, "neighbours": "4 Ge at 2.14 to 2.16 Å", "replaces_atom": 47, "counts_as_the_interface": false, "energy_eV": {"r2SCAN": 0.37, "HSE06": 0.46}, "raises_the_upper_ends_levels_against_the_lowers_by_eV": {"r2SCAN": -0.59}}, {"relaxed_in": "r2SCAN", "place": "the sixth atomic layer of Ge", "sort": "in place of Ge", "height_over_the_boundary_A": -8.6, "neighbours": "4 Ge at 2.15 Å", "replaces_atom": 51, "counts_as_the_interface": false, "energy_eV": {"r2SCAN": 0.2}, "raises_the_upper_ends_levels_against_the_lowers_by_eV": {"r2SCAN": -0.5}}, {"relaxed_in": "r2SCAN", "place": "the third atomic layer of Ge", "sort": "in place of Ge", "height_over_the_boundary_A": -4.4, "neighbours": "4 Ge at 2.14 to 2.15 Å", "replaces_atom": 104, "counts_as_the_interface": true, "energy_eV": {"r2SCAN": 0.0, "HSE06": 0.0}, "electron_barrier_shift_eV": {"r2SCAN": 0.37, "HSE06": 0.42}}, {"relaxed_in": "r2SCAN", "place": "the second atomic layer of Ge", "sort": "in place of Ge", "height_over_the_boundary_A": -1.9, "neighbours": "4 Ge at 2.12 to 2.24 Å and 1 Y at 2.88 Å", "replaces_atom": 109, "counts_as_the_interface": true, "energy_eV": {"r2SCAN": 0.32}, "electron_barrier_shift_eV": {"r2SCAN": 0.2}}, {"relaxed_in": "r2SCAN", "place": "the first atomic layer of Ge", "sort": "in place of Ge", "height_over_the_boundary_A": -1.1, "neighbours": "3 Ge at 2.19 to 2.20 Å and 3 Y at 2.95 to 3.07 Å", "replaces_atom": 106, "counts_as_the_interface": true, "energy_eV": {"r2SCAN": 0.78}, "electron_barrier_shift_eV": {"r2SCAN": 0.12}}], "change_in_an_electrons_potential_energy": {"about": "In r²SCAN, with the dopant on that lowest site: the median over the other atoms in slices of 4 Å, against the deep atoms of Ge.", "height_over_the_boundary_A": [-30, -25, -21, -18, -15, -10, -6, -2, 2, 6, 11, 15], "eV": [0.0, 0.0, 0.0, 0.0, 0.02, 0.03, 0.04, -0.16, -0.36, -0.37, -0.37, -0.37]}, "structures": {"about": "Cartesian positions in Å, both relaxed in r²SCAN. The doped one has the lowest site at the interface, and began from PET-MAD's relaxed structure. Atoms count from 1.", "cell": [[0.0, 6.9508, 0.0], [-12.0391, 0.0, 0.0], [0.0, 0.0, 61.5043]], "boundary_z": 39.49, "held_atoms": [1, 2, 7, 8, 13, 14, 19, 20, 25, 26, 31, 32, 37, 38, 39, 40, 41, 42, 162, 163, 164, 165, 166, 167, 168, 169, 183, 184, 185, 186, 187, 188, 189, 190], "clean": ["Ge -2.019 3.487 8.042", "Ge -0.012 4.645 8.822", "Ge -0.011 4.647 11.269", "Ge -10.044 5.804 12.087", "Ge -10.043 5.805 14.542", "Ge -8.036 0.012 15.361", "Ge -4.025 0.011 8.042", "Ge -2.019 1.170 8.822", "Ge -2.018 1.171 11.269", "Ge -0.011 2.329 12.088", "Ge -0.011 2.330 14.542", "Ge -10.043 3.487 15.361", "Ge -10.045 3.486 8.041", "Ge -8.038 4.645 8.821", "Ge -8.037 4.647 11.268", "Ge -6.031 5.804 12.087", "Ge -6.030 5.805 14.542", "Ge -4.023 0.012 15.361", "Ge -0.012 0.011 8.042", "Ge -10.045 1.170 8.822", "Ge -10.044 1.171 11.269", "Ge -8.037 2.329 12.087", "Ge -8.037 2.330 14.542", "Ge -6.030 3.487 15.361", "Ge -6.032 3.486 8.041", "Ge -4.025 4.645 8.822", "Ge -4.024 4.647 11.269", "Ge -2.018 5.804 12.087", "Ge -2.017 5.805 14.542", "Ge -0.010 0.012 15.361", "Ge -8.038 0.011 8.042", "Ge -6.032 1.170 8.822", "Ge -6.031 1.171 11.269", "Ge -4.024 2.329 12.087", "Ge -4.024 2.330 14.542", "Ge -2.017 3.487 15.361", "H -2.018 3.486 6.501", "H -4.025 0.011 6.501", "H -10.046 3.486 6.500", "H -0.013 0.011 6.501", "H -6.032 3.487 6.500", "H -8.039 0.012 6.500", "Ge -8.036 0.013 17.817", "Ge -6.029 1.171 18.636", "Ge -6.028 1.172 21.093", "Ge -4.022 2.329 21.912", "Ge -4.021 2.330 24.369", "Ge -2.014 3.488 25.188", "Ge -2.014 3.489 27.646", "Ge -0.007 4.646 28.465", "Ge -0.006 4.646 30.922", "Ge -10.038 5.805 31.739", "Ge -10.042 3.489 17.817", "Ge -8.036 4.646 18.636", "Ge -8.035 4.647 21.093", "Ge -6.028 5.805 21.912", "Ge -6.027 5.806 24.369", "Ge -4.021 0.013 25.188", "Ge -4.020 0.013 27.646", "Ge -2.013 1.171 28.465", "Ge -2.012 1.171 30.922", "Ge -0.006 2.329 31.743", "Ge -4.023 0.013 17.817", "Ge -2.016 1.171 18.636", "Ge -2.015 1.172 21.093", "Ge -0.009 2.329 21.912", "Ge -0.008 2.330 24.369", "Ge -10.040 3.488 25.188", "Ge -10.039 3.489 27.646", "Ge -8.032 4.646 28.465", "Ge -8.031 4.646 30.922", "Ge -6.026 5.805 31.743", "Ge -6.029 3.489 17.817", "Ge -4.023 4.646 18.636", "Ge -4.022 4.647 21.093", "Ge -2.015 5.805 21.912", "Ge -2.014 5.806 24.369", "Ge -0.007 0.012 25.189", "Ge -0.006 0.013 27.646", "Ge -10.039 1.171 28.466", "Ge -10.038 1.173 30.923", "Ge -8.031 2.329 31.743", "Ge -0.010 0.013 17.817", "Ge -10.042 1.171 18.636", "Ge -10.041 1.172 21.093", "Ge -8.035 2.329 21.912", "Ge -8.034 2.330 24.369", "Ge -6.027 3.488 25.188", "Ge -6.026 3.489 27.646", "Ge -4.020 4.647 28.466", "Ge -4.019 4.648 30.923", "Ge -2.011 5.805 31.743", "Ge -2.016 3.489 17.817", "Ge -0.009 4.646 18.636", "Ge -0.009 4.647 21.093", "Ge -10.041 5.805 21.912", "Ge -10.040 5.806 24.369", "Ge -8.034 0.012 25.188", "Ge -8.033 0.013 27.646", "Ge -6.027 1.171 28.465", "Ge -6.026 1.171 30.922", "Ge -4.019 2.329 31.739", "Ge -10.037 5.803 34.195", "Ge -8.034 0.009 35.009", "Ge -8.034 0.021 37.454", "Ge -6.016 1.178 38.445", "Ge -0.005 2.328 34.203", "Ge -10.037 3.488 35.007", "Ge -10.036 3.494 37.451", "Ge -8.037 4.654 38.445", "Ge -6.025 5.803 34.203", "Ge -4.018 0.012 35.007", "Ge -4.017 0.019 37.451", "Ge -2.018 1.178 38.445", "Ge -8.030 2.328 34.203", "Ge -6.021 3.484 35.009", "Ge -6.019 3.496 37.454", "Ge -4.017 4.651 38.461", "Ge -2.011 5.803 34.203", "Ge -0.001 0.009 35.009", "Ge 0.001 0.021 37.454", "Ge -10.036 1.176 38.461", "Ge -4.018 2.328 34.195", "Ge -2.015 3.484 35.009", "Ge -2.014 3.496 37.454", "Ge -12.035 4.654 38.445", "Y -0.079 0.031 40.524", "Y -10.035 3.431 40.527", "Ge -5.621 1.409 42.595", "Ge -2.410 1.409 42.595", "Ge -10.035 0.550 42.582", "Ge -12.002 2.297 42.483", "Ge -8.068 2.297 42.483", "Y -7.878 0.076 44.629", "Y -0.152 0.076 44.629", "Y -10.034 3.343 44.628", "Y -1.933 3.506 40.523", "Y -6.098 3.506 40.523", "Y -4.016 6.907 40.527", "Ge -11.640 4.885 42.595", "Ge -8.430 4.885 42.595", "Ge -4.015 4.024 42.582", "Ge -5.982 5.772 42.483", "Ge -2.049 5.772 42.483", "Y -1.859 3.551 44.629", "Y -6.171 3.551 44.629", "Y -4.015 6.819 44.628", "Y -7.953 0.031 40.524", "Ge -5.645 1.412 46.711", "Ge -2.384 1.412 46.710", "Ge -10.034 0.480 46.712", "Ge -11.990 2.281 46.697", "Ge -8.077 2.281 46.696", "Y -7.895 0.074 48.783", "Y -0.132 0.074 48.783", "Y -10.033 3.360 48.779", "Ge -5.605 1.419 50.866", "Ge -2.421 1.419 50.866", "Ge -10.033 0.635 50.870", "Ge -12.027 2.309 50.878", "Ge -8.039 2.309 50.878", "Y -7.884 0.087 52.929", "Y -0.142 0.087 52.929", "Y -10.032 3.316 52.929", "Ge -5.566 1.425 55.004", "Ge -2.459 1.425 55.004", "Ge -10.032 0.640 55.004", "Ge 0.000 2.321 55.004", "Ge -8.026 2.321 55.004", "Ge -11.664 4.888 46.710", "Ge -8.403 4.888 46.710", "Ge -4.014 3.955 46.712", "Ge -5.971 5.756 46.697", "Ge -2.058 5.756 46.697", "Y -1.876 3.549 48.783", "Y -6.152 3.549 48.783", "Y -4.014 6.836 48.779", "Ge -11.625 4.894 50.866", "Ge -8.441 4.894 50.866", "Ge -4.013 4.111 50.870", "Ge -6.007 5.784 50.878", "Ge -2.019 5.784 50.878", "Y -1.864 3.562 52.929", "Y -6.161 3.562 52.929", "Y -4.013 6.791 52.929", "Ge -11.586 4.900 55.004", "Ge -8.479 4.900 55.004", "Ge -4.013 4.115 55.004", "Ge -6.019 5.797 55.004", "Ge -2.006 5.797 55.004"], "doped": ["Ge -2.019 3.487 8.156", "Ge -0.012 4.645 8.937", "Ge -0.011 4.647 11.384", "Ge -10.043 5.804 12.203", "Ge -10.042 5.805 14.658", "Ge -8.036 0.012 15.478", "Ge -4.025 0.011 8.156", "Ge -2.019 1.170 8.937", "Ge -2.018 1.171 11.384", "Ge -0.011 2.329 12.203", "Ge -0.010 2.329 14.658", "Ge -10.042 3.487 15.476", "Ge -10.045 3.486 8.156", "Ge -8.038 4.645 8.936", "Ge -8.037 4.647 11.384", "Ge -6.030 5.804 12.203", "Ge -6.029 5.805 14.658", "Ge -4.023 0.011 15.477", "Ge -0.012 0.011 8.157", "Ge -10.045 1.170 8.937", "Ge -10.044 1.171 11.384", "Ge -8.037 2.329 12.203", "Ge -8.036 2.329 14.658", "Ge -6.029 3.487 15.476", "Ge -6.032 3.486 8.156", "Ge -4.025 4.645 8.936", "Ge -4.024 4.647 11.384", "Ge -2.017 5.804 12.203", "Ge -2.016 5.805 14.658", "Ge -0.010 0.011 15.477", "Ge -8.038 0.011 8.156", "Ge -6.032 1.170 8.936", "Ge -6.031 1.171 11.383", "Ge -4.024 2.329 12.203", "Ge -4.023 2.329 14.657", "Ge -2.016 3.487 15.476", "H -2.018 3.486 6.615", "H -4.025 0.011 6.615", "H -10.046 3.486 6.615", "H -0.013 0.011 6.616", "H -6.032 3.487 6.615", "H -8.039 0.012 6.615", "Ge -8.035 0.012 17.935", "Ge -6.027 1.170 18.754", "Ge -6.026 1.171 21.212", "Ge -4.019 2.329 22.032", "Ge -4.017 2.331 24.491", "Ge -2.013 3.492 25.318", "Ge -2.012 3.499 27.782", "Ge 0.007 4.652 28.596", "Ge 0.024 4.658 31.061", "Ge -10.001 5.815 31.897", "Ge -10.041 3.487 17.933", "Ge -8.034 4.644 18.753", "Ge -8.033 4.644 21.210", "Ge -6.027 5.803 22.027", "Ge -6.026 5.803 24.483", "Ge -4.019 0.010 25.302", "Ge -4.019 0.012 27.758", "Ge -2.011 1.172 28.572", "Ge -2.010 1.176 31.025", "Ge 0.008 2.325 31.829", "Ge -4.022 0.012 17.934", "Ge -2.015 1.170 18.753", "Ge -2.014 1.171 21.210", "Ge -0.009 2.329 22.032", "Ge -0.009 2.331 24.491", "Ge -10.039 3.487 25.305", "Ge -10.036 3.485 27.762", "Ge -8.031 4.628 28.596", "Ge -8.030 4.619 31.059", "Ge -6.059 5.816 31.900", "Ge -6.028 3.487 17.933", "Ge -4.021 4.645 18.752", "Ge -4.020 4.645 21.209", "Ge -2.014 5.803 22.028", "Ge -2.013 5.804 24.484", "Ge -0.006 0.010 25.303", "Ge -0.003 0.012 27.759", "Ge -10.035 1.166 28.573", "Ge -10.020 1.160 31.025", "Ge -8.030 2.295 31.904", "Ge -0.008 0.012 17.934", "Ge -10.041 1.170 18.754", "Ge -10.041 1.171 21.212", "Ge -8.033 2.327 22.032", "Ge -8.032 2.325 24.490", "Ge -6.025 3.487 25.305", "Ge -6.026 3.485 27.762", "Ge -4.030 4.653 28.596", "Ge -4.045 4.660 31.061", "Ge -2.010 5.804 31.830", "Ge -2.015 3.487 17.933", "Ge -0.008 4.645 18.752", "Ge -0.007 4.645 21.209", "Ge -10.040 5.803 22.027", "Ge -10.039 5.803 24.483", "Ge -8.032 0.005 25.307", "Ge -8.031 -0.003 27.765", "Ge -6.027 1.166 28.572", "Ge -6.041 1.160 31.024", "Ge -4.029 2.325 31.824", "Ge -9.770 5.906 34.366", "B -8.032 -0.002 35.071", "Ge -8.031 0.005 37.211", "Ge -6.074 1.142 38.407", "Ge 0.039 2.352 34.284", "Ge -9.940 3.492 35.021", "Ge -10.027 3.484 37.459", "Ge -8.026 4.701 38.403", "Ge -6.288 5.906 34.370", "Ge -4.105 0.000 35.031", "Ge -4.018 0.031 37.468", "Ge -2.005 1.173 38.462", "Ge -8.029 2.035 34.379", "Ge -6.114 3.489 35.022", "Ge -6.017 3.477 37.459", "Ge -4.019 4.649 38.468", "Ge -2.010 5.831 34.282", "Ge 0.089 -0.005 35.031", "Ge 0.017 0.021 37.469", "Ge -9.972 1.141 38.420", "Ge -4.058 2.352 34.276", "Ge -2.013 3.486 35.030", "Ge -2.016 3.491 37.469", "Ge -12.035 4.646 38.455", "Y -0.075 0.033 40.505", "Y -10.025 3.403 40.487", "Ge -5.610 1.418 42.574", "Ge -2.414 1.407 42.586", "Ge -10.023 0.583 42.574", "Ge -12.007 2.301 42.468", "Ge -8.057 2.298 42.461", "Y -7.877 0.074 44.617", "Y -0.148 0.073 44.617", "Y -10.031 3.339 44.614", "Y -1.925 3.515 40.514", "Y -6.121 3.520 40.487", "Y -4.023 6.885 40.501", "Ge -11.629 4.882 42.582", "Ge -8.446 4.894 42.574", "Ge -4.025 4.051 42.576", "Ge -5.997 5.776 42.464", "Ge -2.040 5.775 42.472", "Y -1.861 3.551 44.618", "Y -6.175 3.552 44.616", "Y -4.019 6.819 44.614", "Y -7.950 0.032 40.468", "Ge -5.648 1.413 46.702", "Ge -2.380 1.410 46.704", "Ge -10.032 0.465 46.708", "Ge -11.987 2.276 46.687", "Ge -8.081 2.278 46.690", "Y -7.895 0.072 48.781", "Y -0.131 0.071 48.781", "Y -10.033 3.364 48.776", "Ge -5.608 1.419 50.864", "Ge -2.421 1.419 50.866", "Ge -10.032 0.630 50.867", "Ge -12.026 2.306 50.874", "Ge -8.042 2.308 50.876", "Y -7.884 0.087 52.930", "Y -0.142 0.087 52.930", "Y -10.032 3.316 52.930", "Ge -5.566 1.425 55.004", "Ge -2.459 1.425 55.004", "Ge -10.032 0.640 55.004", "Ge 0.000 2.321 55.004", "Ge -8.026 2.321 55.004", "Ge -11.669 4.882 46.703", "Ge -8.405 4.889 46.702", "Ge -4.016 3.944 46.706", "Ge -5.970 5.754 46.691", "Ge -2.061 5.753 46.689", "Y -1.877 3.547 48.781", "Y -6.152 3.548 48.781", "Y -4.015 6.839 48.777", "Ge -11.629 4.892 50.865", "Ge -8.440 4.895 50.865", "Ge -4.013 4.105 50.867", "Ge -6.005 5.783 50.876", "Ge -2.022 5.783 50.875", "Y -1.864 3.562 52.930", "Y -6.161 3.562 52.930", "Y -4.013 6.791 52.930", "Ge -11.586 4.900 55.004", "Ge -8.479 4.900 55.004", "Ge -4.013 4.115 55.004", "Ge -6.019 5.797 55.004", "Ge -2.006 5.797 55.004"]}, "notes_on_the_results": {"warnings": ["In r²SCAN the Fermi level of the clean cell lies at or past a band edge of Ge. Carriers then limit the shift, which depends on the method's gap and the slab's thickness.", "In r²SCAN a site about halfway to the interior of Ge differs from the like site there by −0.18 eV, so that reference depends on its depth or its neighbours.", "9 of the relaxed structures had rearranged the cell in a way that also lowers the clean one, and were set aside. So the clean structure isn't the lowest of its composition."]}, "run_times": ["r²SCAN relaxation in our DFT code, 35 runs (190 to 191 atoms): 521 to 1,723 s each on 16 vCPUs (AMD EPYC).", "search of the dopant's sites with the learned potential PET-MAD (190 atoms): 707 s on 16 vCPUs (AMD EPYC).", "r²SCAN single point in our DFT code, 7 runs (2 to 190 atoms): 5 to 119 s each on 16 vCPUs (AMD EPYC).", "r²SCAN single point in our DFT code, 9 runs (190 atoms): 277 to 2,242 s each on 32 vCPUs (AMD EPYC).", "HSE06 single point in our DFT code, 6 runs (190 atoms): 198 to 289 s each on 32 vCPUs (AMD EPYC).", "r²SCAN band edges of a bulk crystal in our DFT code, 2 runs (2 atoms): 6 to 7 s each on 16 vCPUs (AMD EPYC).", "HSE06 band edges of a bulk crystal in our DFT code (2 atoms): 9 s on 16 vCPUs (AMD EPYC)."]}